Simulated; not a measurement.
{"formula": "K5H3F2", "space_group": "C2/m", "property": "orbital make-up of the electronic states", "method": {"name": "r²SCAN, with Löwdin's projections of the states", "program": "our DFT code", "known_error": "In our tests on 61 crystals, our DFT code and VASP agreed within 0.05 eV on a centre and 1 point on a share nine times in ten, but another choice of orbitals often changes a share by 10 to 60% of itself, and typically moves a centre by 0.1 eV, or by 0.3 for an early metal's d and 0.7 for a metal's p."}, "notes": ["Our DFT code projects the states on free atoms' orbitals, made orthogonal by Löwdin's method, and our own script averages over energy, so counts and shares are approximate.", "A shell's centre is the mean energy of the middle 80% of its filled states, over all its element's atoms, and its marks are the means around their 10% and 90% points. Its count includes its share of the bonds, so a formally empty shell has one too.", "What a shell has below the lowest energy that is counted, as in the 2s bands of N, O and F, is left out, so its count can be short.", "Energies are from the valence-band top, and states are counted down to −12 eV, or −17 for K 3p. A shell may have gaps between its marks, so its centre is a mean and needn't be a level. Weight in a distant band can pull a mark far out, and the centre too.", "The shares of the highest filled and the lowest empty state are means over any states that are degenerate with them. Those within 0.3 eV can differ, since a flatter band nearby can outweigh that state.", "The remaining notes are on the crystal's structure and ground state.", "The gap in r²SCAN is typically 20 to 30% too narrow, by our tests."], "caution": "Some of these results are doubtful; see the notes after them.", "values": {"filled_shells": {"K 3p": {"electrons_per_atom": 6.0, "centre_eV": -12.78, "lower_mark_eV": -13.0, "upper_mark_eV": -12.7}, "H 1s": {"electrons_per_atom": 1.6, "centre_eV": -0.35, "lower_mark_eV": -0.9, "upper_mark_eV": -0.1}, "F 2p": {"electrons_per_atom": 5.8, "centre_eV": -3.24, "lower_mark_eV": -3.4, "upper_mark_eV": -3.1}}, "shares_within_0.3_eV_of_the_valence_band_top_percent": {"H 1s": 89, "the rest": 11}, "shares_within_0.3_eV_of_the_conduction_band_bottom_percent": {"H 1s": 2, "F 2p": 1, "the rest": 96}, "shares_of_the_highest_filled_state_percent": {"H 1s": 95, "the rest": 5}, "shares_of_the_lowest_empty_state_percent": {"F 2p": 1, "H 1s": 1, "the rest": 98}}, "structure": {"cell": {"a": 12.867, "b": 3.885, "c": 9.518, "beta": 119.45}, "sites": [["K", "2a", 0, 0, 0], ["K", "4i", 0.1982, 0, 0.8116], ["K", "4i", 0.4032, 0, 0.6072], ["H", "2c", 0, 0, 0.5], ["H", "4i", 0.2015, 0, 0.2951], ["F", "4i", 0.4007, 0, 0.0972]], "relaxed_in": "r²SCAN", "starting_structure": "a calculated one from the Alexandria database"}, "ground_state": {"method": "r²SCAN", "program": "our DFT code", "energy_above_hull_meV_per_atom": 6, "magnetic_order": "none"}, "notes_on_the_results": {"notes": ["The highest energy at which K 3p holds most of the states is −12.60 eV, and the next band begins 9.15 eV above that.", "The rest of the states lies in shells that aren't named, such as most elements' outer s, or in no orbital, as between the atoms. At the conduction-band bottom it is so large that the named shells are a poor description. Most metals' empty p shells aren't projected on, so their neighbours' counts and shares take in part of that weight."]}, "run_times": {"this_property": ["Our DFT code, r²SCAN single point with density of states (10 atoms, 7×7×7 k-mesh, 16×16×16 k-mesh for the density of states): 84 s on 16 vCPUs (Intel Xeon)."]}}